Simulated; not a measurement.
{"material": "A free film of monoclinic (P2₁/c) ZrO2 with (110) faces, 8 layers of cations thick, at its crystal's own lattice, with 3 × (HF taken up) on each face of the cell", "series": ["A free film of monoclinic (P2₁/c) ZrO2 with (110) faces, 8 layers of cations thick, at its crystal's own lattice, with both faces ended alike. What changes is the ending.", "A free film of a compound in the phase monoclinic (P2₁/c) with (110) faces, 8 layers of cations thick, at its crystal's own lattice, with 3 × (HF taken up) on each face of the cell. What changes is the compound.", "A free film of ZrO2 with faces that come from the fluorite cube's {110}, 8 layers of cations thick, at its crystal's own lattice, with 3 × (HF taken up) on each face of the cell. What changes is the phase and its face.", "A free film of monoclinic (P2₁/c) ZrO2 with (110) faces, 8 layers of cations thick, at its crystal's own lattice, with n × (HF taken up) on each face of the cell. What changes is the number n."], "method": "Plane-wave PAW DFT in VASP 6.6.1, with static nuclei and a 600 eV cutoff, on a neutral periodic film of Zr16O32F6H6 with 14 Å of vacuum and a dipole correction. It was cut from the crystal's r²SCAN+rVV10 structure (indexed on a cell of 5.130, 5.234 and 5.291 Å at 90.0°, 99.1° and 90.0°), with a face of 5.291 × 7.328 Å at 96.4°. Energies are on a 2×1 k-mesh that is shifted off Γ. Levels are on a 2×2 one with Γ, which can miss a band's edge, and so are HSE06's energies, as differences from r²SCAN+rVV10's. One-shot HSE06 is HSE06's energy and levels on r²SCAN+rVV10's orbitals, without self-consistency. There is no vibrational energy, substrate or electrode. The learned potential PET-MAD, with an electrostatic term of ours, relaxed 655 arrangements of a face on 1 cut of the crystal, with the inside held, and then 48 whole films. With its steps, r²SCAN+rVV10 relaxed 4 structures, and this is the lowest that keeps the phase. The others ended +0.06, +0.12 and +0.20 eV from it. No larger cell was searched, and no other phase unless the film fell into it. Every atom was free, with no symmetry. The other functionals' values are single points on that structure and on its crystal's. By our own marks, a film keeps its phase if at most a twentieth of its middle layers' bonds break, as few are new, and as vectors they lie within 0.42 Å of the crystal's on average. A bond that moves by over 1.2 Å counts as broken.", "known_errors": ["We have no measured energy for this sort of ending.", "The crystals' ionisation energies in HSE06, one-shot or self-consistent, against 9 from photoemission on oxides and GaN: 7% off on average (our mark is 10%), and 3 are too large in size; the changes between them are 71% off (mark 50%), and 24 of 27 go the right way. This missed our marks.", "A search with twice the effort, from another seed, found a lower form, by over 0.02 J/m², in 3 of 34 films with an ending or moved ions that keep their phase. The largest gain was 0.09 J/m², or 8% of their mean surface energy.", "The records give the forms so found, but a film with no such start may have missed as much.", "With hydrogen on the faces, the levels depend on which of several nearly tied arrangements is lowest. In 33 of our first 94 watered films with several forms, those within 0.1 eV of each other differed by over 0.5 eV in the vacuum's step, and by up to 1.9 eV, or 30% of an ionisation energy.", "In PBEsol, Quantum ESPRESSO's energies for each area differ from VASP's by 1.1% on average, in 82 of our bare films.", "On average over the 319 of our bare ZrO2 films that had both, one-shot HSE06 differs from self-consistent HSE06 by 0.2% in the energy for each area, +0.05 eV (+0.6%) in the ionisation energy and +0.12 eV (+2.4%) in the gap."], "thickness_at_the_crystal's_density_nm": 1.46, "r²SCAN+rVV10_phase": "Of the 78 bonds that its middle has as cut, it has broken 0, and it has made 0 new. As vectors they lie 0.04 Å from the crystal's. The coordination there is 6.7. So it keeps its phase.", "energies": {"about": "The film's energy over that of its crystal and the gases, for the area of its two faces, so it's their mean. The cell takes up 6 HF, as free molecules at 0 K.", "surface_energy_J_per_m2": {"r²SCAN+rVV10": -0.88, "r²SCAN": -0.968, "PBEsol": -0.895, "LDA": -1.098, "one-shot HSE06": -0.863}, "the_compound's_usual_phase": "monoclinic (P2₁/c)", "the_film's_energy_over_that_phase's_crystal_and_the_gases_meV_per_cation": {"r²SCAN+rVV10": -264.6, "r²SCAN": -291.1, "PBEsol": -269.2, "LDA": -330.2, "one-shot HSE06": -259.5}, "coverage": "7.78 × (HF taken up) per nm²", "energy_of_the_change_from_the_bare_film_eV": {"for": "each (HF taken up)", "r²SCAN+rVV10": -2.078, "r²SCAN": -1.972, "PBEsol": -1.818, "LDA": -2.134, "one-shot HSE06": -1.793, "methods_agree_on_the_sign": "yes"}}, "r²SCAN+rVV10_stress": {"about": "The film's stress beyond its crystal's, as the mean of its two faces. It's positive where a face would shrink, and x is along the cell's first axis.", "surface_stress_N_per_m": {"xx": 0.68, "yy": 0.0, "xy": 0.21}}, "levels_eV": {"the_top's_vacuum_over_the_bottom's": {"r²SCAN+rVV10": 0.0, "r²SCAN": 0.0, "PBEsol": 0.0, "LDA": 0.0}, "about_the_edges": "Against the vacuum beside each face. The film's own edges are its last filled and first empty levels, wherever in the film they lie. The crystal's edges are those of the bulk, placed by the mean potential at the middle layers' cations, so they leave out surface states and confinement.", "the_film's_own_edges": {"r²SCAN+rVV10": {"top": {"ionisation_energy": 8.04, "electron_affinity": 3.71}, "bottom": {"ionisation_energy": 8.04, "electron_affinity": 3.71}, "gap": 4.33}, "one-shot HSE06": {"top": {"ionisation_energy": 8.78, "electron_affinity": 3.27}, "bottom": {"ionisation_energy": 8.78, "electron_affinity": 3.27}, "gap": 5.51}}, "the_crystal's_edges": {"r²SCAN+rVV10": {"top": {"ionisation_energy": 8.01, "electron_affinity": 3.87}, "bottom": {"ionisation_energy": 8.01, "electron_affinity": 3.87}, "gap": 4.15}, "one-shot HSE06": {"top": {"ionisation_energy": 8.74, "electron_affinity": 3.43}, "bottom": {"ionisation_energy": 8.74, "electron_affinity": 3.43}, "gap": 5.31}}, "change_in_the_crystal's_ionisation_energy_from_the_bare_film_as_the_faces'_mean": {"r²SCAN+rVV10": 1.93, "one-shot HSE06": 1.93, "methods_agree_on_the_sign": "yes"}}, "r²SCAN+rVV10_structure": {"about": "Coordinations are Hoppe's effective ones, with their weighted bond lengths. An anion's charge is Bader's, with its hydrogens'. A face's anions are those down to 1.2 Å under its outer layer of cations.", "space_group_within_0.05_A": "P-1", "its_cut_leaves_two_like_faces": true, "the_crystal": {"coordination": 6.7, "bond_A": 2.143, "bader_charge_e": 2.67, "anions": ["4 O on 3 cations at 2.10 Å, -1.31 e", "4 O on 4 cations at 2.21 Å, -1.36 e"]}, "layers_of_cations_from_the_top": {"coordination": [6.4, 6.7, 6.7, 6.7, 6.7, 6.7, 6.7, 6.4], "bond_A": [2.112, 2.136, 2.145, 2.144, 2.144, 2.145, 2.136, 2.112], "bader_charge_e": [2.72, 2.69, 2.68, 2.68, 2.68, 2.68, 2.69, 2.72]}, "spacings_between_them_A": [1.587, 2.069, 1.557, 2.092, 1.557, 2.069, 1.587], "their_changes_from_the_crystal's_percent": [4.4, -2.4, 2.5, -1.3, 2.5, -2.4, 4.4], "each_face's_anions_and_any_foreign_ones_inside": {"top": ["2 F on 1 cation at 1.99 Å, -0.74 e", "1 F on 2 cations at 2.16 Å, -0.78 e", "3 O on 3 cations at 2.09 Å, -1.30 e", "1 OH on 3 cations at 2.29 Å, -0.69 e", "1 OH2 on 1 cation at 2.23 Å, +0.05 e"], "bottom": ["2 F on 1 cation at 1.99 Å, -0.74 e", "1 F on 2 cations at 2.16 Å, -0.78 e", "3 O on 3 cations at 2.09 Å, -1.30 e", "1 OH on 3 cations at 2.29 Å, -0.69 e", "1 OH2 on 1 cation at 2.23 Å, +0.05 e"]}, "cell_A": [[5.291, 0.0, 0.0], [-0.814, 7.283, 0.0], [0.0, 0.0, 30.4]], "fractional_positions": {"H": "0.2832 0.0512 0.7693; 0.5301 0.1871 0.7591; 0.5061 0.5290 0.7451; 0.5404 0.2736 0.2549; 0.5164 0.6156 0.2409; 0.7635 0.7513 0.2307", "F": "0.1680 0.8157 0.7646; 0.8348 0.2136 0.7595; 0.5596 0.8956 0.7114; 0.4873 0.9069 0.2886; 0.2116 0.5890 0.2405; 0.8800 0.9869 0.2355", "O": "0.3413 0.1769 0.7599; 0.4009 0.5139 0.7191; 0.9153 0.5286 0.7086; 0.0618 0.0072 0.6887; 0.7434 0.2357 0.6697; 0.2642 0.3419 0.6487; 0.4080 0.7348 0.6437; 0.9049 0.7294 0.6422; 0.4778 0.0334 0.5968; 0.9789 0.0449 0.5950; 0.6315 0.4277 0.5924; 0.1448 0.5272 0.5695; 0.8268 0.7604 0.5497; 0.3409 0.8565 0.5276; 0.9877 0.2436 0.5248; 0.4882 0.2525 0.5231; 0.5583 0.5503 0.4769; 0.0588 0.5592 0.4752; 0.7057 0.9463 0.4724; 0.2197 0.0424 0.4503; 0.9018 0.2756 0.4305; 0.4151 0.3750 0.4077; 0.0678 0.7579 0.4050; 0.5688 0.7693 0.4032; 0.1416 0.0732 0.3579; 0.6386 0.0678 0.3564; 0.7825 0.4608 0.3513; 0.3032 0.5670 0.3303; 0.9849 0.7953 0.3113; 0.1314 0.2740 0.2914; 0.6458 0.2887 0.2809; 0.7052 0.6256 0.2401", "Zr": "0.0803 0.2793 0.7104; 0.1704 0.7550 0.7014; 0.6346 0.4930 0.6580; 0.7171 0.9705 0.6494; 0.1752 0.7975 0.5883; 0.2608 0.2753 0.5830; 0.7081 0.0148 0.5376; 0.7929 0.4885 0.5313; 0.2535 0.3143 0.4687; 0.3385 0.7880 0.4625; 0.7859 0.5276 0.4170; 0.8714 0.0053 0.4118; 0.3294 0.8322 0.3506; 0.4122 0.3095 0.3420; 0.8764 0.0475 0.2986; 0.9663 0.5232 0.2896"}}, "run_times": ["a crystal's r²SCAN+rVV10 relaxation in VASP, with steps from PET-MAD (12 atoms): 274 s on 16 vCPUs (AMD EPYC).", "a search of the faces with the learned potential PET-MAD, 5 runs (48 to 60 atoms): 105 to 424 s each on 16 vCPUs (Intel Xeon).", "a film's r²SCAN+rVV10 relaxation in VASP, with steps from PET-MAD, 5 runs (48 to 60 atoms): 593 to 784 s each on 16 vCPUs (AMD EPYC, Intel Xeon).", "relaxations with the learned potential PET-MAD, 2 runs (48 to 60 atoms): 27 to 30 s each on 8 vCPUs (AMD EPYC, Intel Xeon).", "a film's single points in VASP, in r²SCAN+rVV10, r²SCAN, PBEsol and the LDA, with Bader's charges by critic2, 2 runs (48 to 60 atoms): 982 to 1,426 s each on 16 vCPUs (AMD EPYC).", "a film's one-shot HSE06 single point in VASP, after one in r²SCAN+rVV10, 2 runs (48 to 60 atoms): 578 to 1,334 s each on 16 vCPUs (Intel Xeon).", "a crystal's single points in VASP, in r²SCAN+rVV10, r²SCAN, PBEsol and the LDA, with Bader's charges by critic2 (12 atoms): 163 s on 8 vCPUs (Intel Xeon).", "a crystal's one-shot HSE06 single point in VASP, after one in r²SCAN+rVV10, 2 runs (12 atoms): 160 to 197 s each on 8 vCPUs (AMD EPYC, Intel Xeon).", "a crystal's single points in VASP, in r²SCAN+rVV10, r²SCAN, PBEsol and the LDA, with Bader's charges by critic2 (12 atoms): 179 s on 16 vCPUs (AMD EPYC).", "a film's HSE06 single point in VASP, after one in r²SCAN+rVV10 (48 atoms): 4,874 s on 32 vCPUs (AMD EPYC).", "a crystal's HSE06 single point in VASP, after one in r²SCAN+rVV10 (12 atoms): 1,028 s on 32 vCPUs (AMD EPYC).", "a molecule's r²SCAN+rVV10 relaxation in VASP, and its single points in the other functionals (2 atoms): 496 s on 16 vCPUs (AMD EPYC)."]}